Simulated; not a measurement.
{"material": "amorphous SiO₂/largely crystalline HfO₂ with an oxide layer of Be, at 3.6×10¹⁴ cations/cm²", "family": "thinner and thicker dipole layers between amorphous silica and largely crystalline hafnia", "design": {"dopant": "Be", "codopant": null, "share": 50, "cations": 4}, "added_cations_1e14_per_cm2": {"Be": 3.63}, "method": "Learned potentials made this structure. NEP89 quenched the two films, and PET-MAD relaxed them, and then, with every mass set to 25 u, melted the middle of the stack at 5000 K, held it at 3200 K for 4.5 ps, cooled it to 1400 K in 9 ps and then to 100 K, and relaxed it. r²SCAN at 500 eV (PAW, Γ point, dipole correction) then relaxed it for up to 12 steps, towards 0.12 eV/Å. Atoms tagged 0 stayed where the potentials put them, and those tagged 2 moved as one body. The undoped stacks' and crystalline oxides' values were calculated beforehand in the DFT code, with the same PAW files. A threshold shift is the vacuum step of a blank, which is the same stack with a layer of HfO₂, less this stack's. The blank's layer has as many cations as this one. What HSE06 adds to the blank is taken from a blank with eight. No cell was tested for whether bonds still join the silica to the hafnia.", "check_against_measurements": "At this dose the method failed its check. With La, Al and Y, mean shifts from the blank were 0.165 V off, where predicting no shift gives 0.166, though the three came out in the measured order. From the stack with no layer, which wasn't the check's zero, they were 0.05 V off. The measured values were interpolated or scaled from other doses, and the other elements and quantities are unchecked at this one. No measured shift was compared for Be.", "limits": "There is no silicon channel, gate metal or fixed charge, and the layer was put at the interface by hand. The potentials have no explicit long-range electrostatics. PET-MAD's energies favour large dipoles more than r²SCAN's do, so it probably exaggerates differences between layers. The slab's free faces can set its gap. The melt's height is fixed by an assumed volume for each oxide, which the added thickness mostly repeats.", "note": "This is one small glass. Its step scatters from glass to glass by 0.6 to 1.2 V, depending on the layer, so only the mean of many is a prediction. A state's shares are as the DFT code divides it among the atoms, and another division would give other shares.", "zero_of_the_shifts": "The blank only adds HfO₂ to HfO₂, which should shift nothing, yet its vacuum step lies 0.21 ± 0.05 V from that of the stack with no layer, for an unknown cause. So the zero of these shifts is unsure by about that much, and those from the blank were mostly more negative than the measured ones.", "threshold_shift_of_all_cells_V": {"mean": 0.007, "standard_error": 0.064, "cells": 128, "mean_from_the_stack_with_no_layer": 0.22}, "r2SCAN": {"vacuum_step_hafnia_less_silica_eV": -1.55, "slab_gap_eV": 4.547, "highest_filled_state_shares": {"O": 0.93, "Si": 0.01, "Hf": 0.06, "Be": 0.0}, "lowest_empty_state_shares": {"O": 0.41, "Si": 0.0, "Hf": 0.59, "Be": 0.0}, "threshold_shift_V": -0.242, "largest_force_left_eV_per_angstrom": 0.095, "dopants": {"Be": {"effective_coordination_number": 3.14, "oxygen_bond_angstrom": 1.563, "share_of_its_oxygens_on_Si": 0.4, "share_of_its_oxygens_on_Hf": 0.6}}, "Si_O_Si_bridges": 42, "oxygens_on_one_Si": 12, "O_O_bonds": 0}, "structure_from_the_learned_potentials": {"cell_angstrom": [10.5, 10.5, 27.0], "elements": "O Si O O O O O O O O O O O Si Si Si O O Si Si O O O O Si Si O Si Si O Si O Si O O O O Si O Si Si O O O Si O O O O O Si O O O O O O O Si O Si O Si O O Si Si Si Si O O O O Hf O O O Hf O O O Hf O O Hf O O Hf Hf O O Hf O O O O Hf O O O O Hf Hf O Hf O Hf Hf O Hf O O O Hf O O Hf O O Hf O O O Hf Hf O Hf O O O O Hf Hf O O Hf O O O O O Hf O O O Be O O Be Be O Be", "tags": "10011000111011110011001000001110011011000111110101101001111000011100110012112122211122112221111112212122222121121222112122112111221221122111222111111111", "positions_angstrom": [[8.047, 10.165, 11.358], [8.002, 7.991, 6.085], [7.133, 3.147, 7.456], [7.798, 6.696, 9.597], [0.263, 6.008, 11.606], [8.863, 3.274, 5.548], [6.727, 7.056, 5.698], [1.797, 2.548, 8.535], [9.234, 8.004, 12.399], [4.998, 8.891, 12.26], [2.848, 8.122, 9.865], [3.029, 1.208, 6.621], [0.3, 9.881, 11.633], [7.458, 1.174, 11.473], [1.272, 4.859, 11.054], [5.318, 7.806, 13.441], [7.755, 9.486, 5.423], [6.931, 1.698, 5.199], [6.352, 4.934, 12.268], [4.664, 10.454, 12.076], [6.109, 5.636, 7.831], [7.339, 0.576, 7.559], [0.377, 4.233, 9.806], [2.779, 5.827, 8.436], [5.842, 5.8, 6.244], [6.678, 1.872, 8.326], [9.803, 2.257, 8.004], [6.895, 0.259, 6.001], [3.161, 9.661, 9.47], [1.577, 3.618, 12.008], [10.389, 6.951, 12.834], [10.271, 7.116, 8.216], [10.006, 3.238, 6.685], [0.875, 1.33, 13.06], [5.846, 6.405, 12.776], [5.298, 10.439, 6.003], [6.304, 4.833, 10.614], [8.848, 4.744, 13.953], [10.113, 4.796, 7.131], [2.876, 5.554, 6.837], [8.895, 7.682, 8.874], [7.209, 1.817, 9.934], [0.309, 1.708, 10.508], [3.899, 0.013, 10.662], [9.324, 9.216, 11.359], [8.419, 1.786, 12.673], [8.03, 8.326, 7.67], [2.691, 5.658, 10.87], [1.516, 6.285, 6.252], [3.83, 0.688, 13.269], [2.337, 7.071, 14.439], [4.183, 9.732, 8.168], [5.963, 0.983, 12.113], [0.881, 2.665, 6.036], [4.234, 6.1, 6.113], [9.478, 8.787, 9.841], [3.833, 7.55, 14.126], [1.733, 10.337, 9.271], [3.356, 6.607, 9.735], [3.01, 3.944, 6.643], [10.464, 6.344, 6.792], [6.355, 4.455, 5.429], [4.367, 0.51, 7.206], [9.707, 6.109, 14.014], [8.667, 9.784, 16.612], [6.33, 5.972, 9.426], [2.219, 2.569, 6.955], [7.271, 3.165, 5.843], [0.364, 2.715, 9.217], [4.968, 6.788, 9.773], [9.401, 7.14, 5.786], [5.075, 1.674, 8.109], [3.814, 6.959, 18.111], [9.011, 10.131, 21.373], [8.699, 1.968, 15.978], [0.498, 10.183, 17.462], [5.511, 8.668, 19.98], [9.086, 6.05, 17.636], [2.011, 0.89, 19.793], [2.012, 3.416, 19.981], [7.261, 0.924, 21.749], [7.075, 8.346, 16.198], [3.333, 3.046, 15.312], [10.085, 3.646, 14.141], [7.26, 7.549, 20.27], [3.759, 6.175, 21.741], [6.423, 8.578, 14.329], [4.662, 2.297, 14.1], [2.011, 10.133, 21.374], [3.762, 8.983, 21.801], [9.009, 0.885, 19.79], [5.168, 0.754, 17.508], [5.255, 4.094, 16.927], [7.951, 4.738, 12.608], [0.166, 2.142, 18.226], [5.756, 1.762, 15.717], [7.101, 3.262, 16.524], [3.761, 0.925, 21.744], [2.011, 8.666, 19.982], [7.308, 7.265, 18.149], [5.512, 6.142, 19.788], [1.364, 3.979, 15.478], [3.761, 2.3, 20.274], [9.011, 3.411, 19.985], [5.511, 4.884, 21.37], [7.258, 3.735, 21.8], [3.759, 7.551, 20.271], [9.757, 1.63, 14.27], [7.26, 8.983, 21.796], [1.978, 6.336, 17.652], [3.43, 0.039, 16.934], [0.262, 3.732, 21.8], [7.559, 4.722, 17.831], [5.512, 10.134, 21.373], [9.012, 8.662, 19.982], [0.258, 6.173, 21.75], [10.423, 8.822, 16.13], [2.597, 4.548, 17.095], [9.014, 6.134, 19.789], [1.895, 1.174, 17.453], [2.005, 6.139, 19.791], [3.762, 3.734, 21.799], [2.119, 5.485, 14.396], [9.128, 0.915, 17.688], [0.26, 7.546, 20.275], [1.772, 7.602, 15.93], [5.654, 5.922, 17.712], [3.658, 2.307, 18.062], [0.262, 8.982, 21.801], [7.26, 6.176, 21.741], [7.242, 1.872, 18.097], [2.01, 4.883, 21.373], [7.26, 2.298, 20.275], [0.228, 7.375, 18.135], [0.178, 5.072, 16.794], [0.261, 2.297, 20.274], [5.511, 3.417, 19.979], [1.207, 7.744, 13.423], [5.864, 6.771, 16.039], [0.979, 1.976, 15.764], [5.514, 0.891, 19.792], [9.011, 4.882, 21.373], [0.259, 0.922, 21.745], [7.854, 4.51, 15.179], [8.98, 7.369, 16.114], [3.796, 3.519, 16.895], [5.501, 3.754, 13.019], [10.393, 10.025, 14.442], [0.673, 10.311, 13.102], [0.962, 2.274, 11.884], [6.063, 9.608, 17.288], [0.81, 0.212, 10.354]]}, "structure_after_r2SCAN": {"cell_angstrom": [10.5, 10.5, 27.0], "elements": "O Si O O O O O O O O O O O Si Si Si O O Si Si O O O O Si Si O Si Si O Si O Si O O O O Si O Si Si O O O Si O O O O O Si O O O O O O O Si O Si O Si O O Si Si Si Si O O O O Hf O O O Hf O O O Hf O O Hf O O Hf Hf O O Hf O O O O Hf O O O O Hf Hf O Hf O Hf Hf O Hf O O O Hf O O Hf O O Hf O O O Hf Hf O Hf O O O O Hf Hf O O Hf O O O O O Hf O O O Be O O Be Be O Be", "tags": "10011000111011110011001000001110011011000111110101101001111000011100110012112122211122112221111112212122222121121222112122112111221221122111222111111111", "positions_angstrom": [[7.849, 10.222, 11.296], [8.002, 7.991, 6.085], [7.133, 3.147, 7.456], [7.775, 6.711, 9.6], [0.114, 6.014, 11.569], [8.863, 3.274, 5.548], [6.727, 7.056, 5.698], [1.797, 2.548, 8.535], [8.99, 8.024, 12.226], [4.633, 9.015, 12.098], [2.77, 8.163, 9.824], [3.029, 1.208, 6.621], [0.097, 9.981, 11.595], [7.245, 1.224, 11.419], [1.205, 4.915, 11.063], [4.932, 7.987, 13.328], [7.755, 9.486, 5.423], [6.931, 1.698, 5.199], [6.026, 5.108, 12.274], [4.383, 10.594, 11.93], [6.109, 5.636, 7.831], [7.339, 0.576, 7.559], [0.376, 4.255, 9.792], [2.779, 5.827, 8.436], [5.842, 5.8, 6.244], [6.678, 1.872, 8.326], [9.803, 2.257, 8.004], [6.895, 0.259, 6.001], [3.016, 9.697, 9.367], [1.49, 3.683, 12.055], [10.18, 7.044, 12.705], [10.271, 7.116, 8.216], [10.006, 3.238, 6.685], [0.587, 1.456, 13.061], [5.437, 6.563, 12.7], [5.298, 10.439, 6.003], [6.17, 4.933, 10.641], [8.571, 5.002, 14.044], [10.113, 4.796, 7.131], [2.876, 5.554, 6.837], [8.895, 7.682, 8.874], [7.15, 1.895, 9.905], [0.304, 1.742, 10.487], [3.617, 0.189, 10.525], [9.142, 9.301, 11.278], [8.139, 1.89, 12.604], [8.03, 8.326, 7.67], [2.61, 5.738, 10.876], [1.516, 6.285, 6.252], [3.522, 0.835, 13.099], [1.98, 7.305, 14.338], [4.183, 9.732, 8.168], [5.719, 1.047, 11.953], [0.881, 2.665, 6.036], [4.234, 6.1, 6.113], [9.397, 8.881, 9.769], [3.465, 7.819, 14.056], [1.544, 10.276, 9.134], [3.306, 6.658, 9.72], [3.01, 3.944, 6.643], [10.464, 6.344, 6.792], [6.355, 4.455, 5.429], [4.367, 0.51, 7.206], [9.534, 6.291, 13.97], [8.143, 9.972, 16.397], [6.281, 6.031, 9.414], [2.219, 2.569, 6.955], [7.271, 3.165, 5.843], [0.364, 2.741, 9.202], [4.918, 6.871, 9.713], [9.401, 7.14, 5.786], [5.075, 1.674, 8.109], [3.228, 7.174, 17.906], [8.397, 10.33, 21.16], [8.171, 2.168, 15.791], [-0.083, 10.371, 17.337], [4.897, 8.867, 19.766], [8.474, 6.137, 17.348], [1.397, 1.09, 19.58], [1.398, 3.615, 19.768], [6.648, 1.124, 21.535], [6.56, 8.548, 16.062], [2.827, 3.215, 15.143], [9.702, 3.804, 14.053], [6.646, 7.748, 20.056], [3.146, 6.375, 21.527], [6.033, 8.806, 14.17], [4.178, 2.493, 13.956], [1.398, 10.332, 21.161], [3.148, 9.183, 21.587], [8.395, 1.084, 19.577], [4.615, 0.95, 17.331], [4.726, 4.288, 16.665], [7.566, 4.959, 12.804], [-0.436, 2.335, 18.025], [5.251, 1.955, 15.549], [6.59, 3.479, 16.385], [3.148, 1.124, 21.531], [1.398, 8.865, 19.769], [6.718, 7.433, 17.938], [4.898, 6.341, 19.574], [0.954, 4.183, 15.305], [3.147, 2.5, 20.06], [8.397, 3.61, 19.771], [4.897, 5.084, 21.156], [6.644, 3.934, 21.586], [3.146, 7.751, 20.058], [9.408, 1.754, 14.21], [6.646, 9.182, 21.583], [1.388, 6.51, 17.467], [2.878, 0.193, 16.81], [-0.352, 3.931, 21.586], [6.904, 4.876, 17.782], [4.898, 10.333, 21.16], [8.399, 8.862, 19.768], [-0.356, 6.372, 21.536], [9.892, 8.946, 16.045], [2.121, 4.739, 16.956], [8.401, 6.334, 19.575], [1.342, 1.324, 17.332], [1.392, 6.339, 19.577], [3.148, 3.934, 21.586], [1.798, 5.713, 14.313], [8.557, 1.095, 17.499], [-0.353, 7.745, 20.061], [1.288, 7.823, 15.771], [5.04, 6.122, 17.496], [3.102, 2.504, 17.869], [-0.352, 9.181, 21.588], [6.647, 6.375, 21.527], [6.661, 2.092, 17.896], [1.397, 5.083, 21.159], [6.646, 2.497, 20.061], [-0.388, 7.57, 17.899], [-0.267, 5.282, 16.645], [-0.352, 2.496, 20.06], [4.897, 3.617, 19.766], [0.948, 7.937, 13.221], [5.354, 6.947, 15.824], [0.504, 2.175, 15.664], [4.9, 1.091, 19.579], [8.397, 5.082, 21.16], [-0.355, 1.122, 21.532], [7.748, 4.923, 15.432], [8.415, 7.548, 15.916], [3.276, 3.696, 16.714], [5.164, 3.918, 12.987], [9.996, 10.154, 14.351], [0.366, 10.444, 13.072], [0.835, 2.341, 11.88], [5.57, 9.843, 17.147], [0.69, 0.212, 10.274]]}, "run_times": ["melt and quench of 2 cells with the learned potential PET-MAD, 64 runs (152 atoms): 2,042 to 4,110 s each on 4 vCPUs (AMD EPYC, Intel Xeon).", "r²SCAN relaxation, 128 runs (152 atoms): 95 to 919 s each on 16 vCPUs (AMD EPYC, Intel Xeon).", "HSE06 single point, 4 runs (152 atoms): 384 to 696 s each on 16 vCPUs (AMD EPYC, Intel Xeon)."]}